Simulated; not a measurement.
{"material": "amorphous Mg₀.₆Si₀.₄O₁.₀₂N₀.₂₅ on SiGe", "family": "amorphous insulators on silicon, germanium and other cubic channels", "design": {"channel": "SiGe", "host": "Mg", "guest": "Si", "share": 0.4, "nitrogen": 0.2}, "what": "one periodic stack of amorphous Mg₀.₆Si₀.₄O₁.₀₂N₀.₂₅ and SiGe(001), with two interfaces", "formula": "Mg39Ge44N20O77Si70", "method": "A stack is periodic, with two abrupt interfaces on SiGe(001), and has no native oxide, interlayer, hydrogen or fixed charge. The insulator has just enough extra anions to take the electrons of the faces' cut bonds. The channel is an unstrained, ordered cell of eight atoms, and not a random alloy. The insulator was melted and quenched between the faces by the learned potential PET-MAD, with every mass set to 25 u, under restraints that keep the channel whole, its back bonds free of anions, the anions apart and the film unpolarised. Then r²SCAN relaxed it for up to about eight steps at one k-point, with the channel's inner planes held, and lined up the two sides by the potentials at their atoms. The insulator's edges are medians over 6 cells of the glass alone, which PET-MAD quenched and r²SCAN relaxed. They are from PBE0 with 1/ε∞ of exact exchange, in one snapshot of PET-MAD's zero-point and 300 K vibrations. The channel's edges are HSE06's at r²SCAN's lattice, with the valence edge raised as spin–orbit coupling raises r²SCAN's. The code is our DFT code, but for the channel's lattice and spin–orbit shift and the glass's ε∞, which are VASP's.", "check_against_measurements": {"summary": "This method failed its check, against internal photoemission from one group on 12 channels and photoemission from seven groups on silicon. Between channels, a change in the insulator's conduction edge over the channel's valence edge was 0.68 eV off (root mean square), where 0.5 was allowed and predicting no change gives 0.70. A change of insulator was 0.69 eV off for electrons, against 0.64, and 0.87 for holes, against 0.92. Without silica, both were about twice as far off as predicting no change. Against internal photoemission, the conduction edges of insulators other than silica lay 0.5 eV too low on silicon, on average, and 0.5 eV too high on germanium. Barriers for holes were 0.7 eV too high on average, and Al₂O₃'s and HfO₂'s on silicon 0.9 to 2.3 eV too high. Nine of the alloy channels weren't compared, SiGe among them. The channel's gap, which the barrier for electrons subtracts, is unchecked, as are the density, the permittivity and the bonds.", "properties": {}}, "caveats": ["The potential feels no long-range field, and it sets where the ions near the interface end up, and so the interface's dipole. Melting eight pairs again in r²SCAN moved their mean barriers by up to 0.7 eV, and the standard errors leave that out.", "A stack has a gap if r²SCAN gives it over 0.3 eV at its one k-point. The others are averaged in, and the mean is unsound if they are the majority.", "By our own rule, a cell is partly crystallised if its cations' strongest Bragg peak is over half a perfect crystal's. Glassy ones have 0.15 to 0.4 of it, and some lie between.", "The hybrid's gaps of these glasses can miss those of real films by about 2 eV either way. Silica's is 9.9 eV against a measured 8.9 (Afanas'ev and Stesmans, 2000)."], "this_stack": {"electron_barrier_ev": null, "hole_barrier_ev": null, "r2scan_gap_at_one_k_point_ev": 0.075}, "mean_of_all_stacks": {"electron_barrier_ev": null, "hole_barrier_ev": null, "percent_with_a_gap": 30.0}, "partly_crystallised": false, "strongest_bragg_peak_of_the_cations": 0.214, "mean_atom_of_the_channel_faces": {"bonds_to_insulator_anions": 1.875, "bonds_to_insulator_cations": 0.25, "bonds_along_the_face": 0.125, "share_with_under_four_bonds": 0.062}, "largest_force_left_ev_angstrom": 0.095, "quench_ps": 13.8, "structure_from_learned_potential": {"lattice_angstrom": [[11.106, 0.0, 0.0], [0.0, 11.106, 0.0], [0.0, 0.0, 32.333]], "sites_fractional": [["Si", 0.9767, 0.9669, 0.4165], ["Ge", 0.2892, 0.2736, 0.4286], ["Si", 0.0414, 0.5349, 0.4334], ["Ge", 0.246, 0.757, 0.4271], ["Si", 0.5494, 0.0123, 0.4537], ["Ge", 0.7578, 0.2119, 0.4311], ["Si", 0.5063, 0.4846, 0.4418], ["Ge", 0.8138, 0.8155, 0.4178], ["Si", 0.1349, 0.3873, 0.3882], ["Ge", 0.4043, 0.1114, 0.3913], ["Si", 0.1295, 0.8758, 0.3792], ["Ge", 0.397, 0.623, 0.3925], ["Si", 0.6269, 0.3688, 0.393], ["Ge", 0.8848, 0.1229, 0.3789], ["Si", 0.6244, 0.891, 0.3885], ["Ge", 0.8893, 0.6257, 0.3881], ["Si", 0.0133, 0.2588, 0.3438], ["Ge", 0.2573, 0.0117, 0.3436], ["Si", 0.0046, 0.7473, 0.3412], ["Ge", 0.2579, 0.5111, 0.345], ["Si", 0.5079, 0.2501, 0.3456], ["Ge", 0.7447, 0.002, 0.3408], ["Si", 0.5105, 0.7528, 0.3464], ["Ge", 0.7486, 0.4997, 0.3476], ["Si", 0.1223, 0.125, 0.3006], ["Ge", 0.3778, 0.375, 0.3006], ["Si", 0.1223, 0.625, 0.3006], ["Ge", 0.3778, 0.875, 0.3006], ["Si", 0.6223, 0.125, 0.3006], ["Ge", 0.8778, 0.375, 0.3006], ["Si", 0.6223, 0.625, 0.3006], ["Ge", 0.8778, 0.875, 0.3006], ["Si", 0.0027, 0.0, 0.2576], ["Ge", 0.2472, 0.25, 0.2576], ["Si", 0.0027, 0.5, 0.2576], ["Ge", 0.2472, 0.75, 0.2576], ["Si", 0.5027, 0.0, 0.2576], ["Ge", 0.7472, 0.25, 0.2576], ["Si", 0.5027, 0.5, 0.2576], ["Ge", 0.7472, 0.75, 0.2576], ["Si", 0.1223, 0.375, 0.2147], ["Ge", 0.3778, 0.125, 0.2147], ["Si", 0.1223, 0.875, 0.2147], ["Ge", 0.3778, 0.625, 0.2147], ["Si", 0.6223, 0.375, 0.2147], ["Ge", 0.8778, 0.125, 0.2147], ["Si", 0.6223, 0.875, 0.2147], ["Ge", 0.8778, 0.625, 0.2147], ["Si", 0.0027, 0.25, 0.1717], ["Ge", 0.2472, 0.0, 0.1717], ["Si", 0.0027, 0.75, 0.1717], ["Ge", 0.2472, 0.5, 0.1717], ["Si", 0.5027, 0.25, 0.1717], ["Ge", 0.7472, 0.0, 0.1717], ["Si", 0.5027, 0.75, 0.1717], ["Ge", 0.7472, 0.5, 0.1717], ["Si", 0.1223, 0.125, 0.1288], ["Ge", 0.3778, 0.375, 0.1288], ["Si", 0.1223, 0.625, 0.1288], ["Ge", 0.3778, 0.875, 0.1288], ["Si", 0.6223, 0.125, 0.1288], ["Ge", 0.8778, 0.375, 0.1288], ["Si", 0.6223, 0.625, 0.1288], ["Ge", 0.8778, 0.875, 0.1288], ["Si", 0.0077, 0.9982, 0.0875], ["Ge", 0.2547, 0.2439, 0.0838], ["Si", 0.0034, 0.5011, 0.0855], ["Ge", 0.2418, 0.7521, 0.0848], ["Si", 0.4985, 0.0045, 0.0864], ["Ge", 0.7466, 0.2547, 0.086], ["Si", 0.5046, 0.5009, 0.0824], ["Ge", 0.743, 0.7469, 0.0853], ["Si", 0.122, 0.3682, 0.0446], ["Ge", 0.3861, 0.1202, 0.0364], ["Si", 0.123, 0.8843, 0.0405], ["Ge", 0.3712, 0.6292, 0.042], ["Si", 0.6342, 0.3779, 0.0378], ["Ge", 0.885, 0.1269, 0.0491], ["Si", 0.6103, 0.8742, 0.0453], ["Ge", 0.8798, 0.6286, 0.0421], ["Si", 0.9983, 0.2447, 0.0015], ["Ge", 0.2619, 0.9853, 0.9899], ["Si", 0.9577, 0.7954, 0.0019], ["Ge", 0.2404, 0.4971, 0.0004], ["Si", 0.5554, 0.2168, 0.9965], ["Ge", 0.7424, 0.0114, 0.0107], ["Si", 0.4756, 0.7705, 0.9991], ["Ge", 0.8011, 0.4749, 0.9924], ["N", 0.3675, 0.9105, 0.6389], ["O", 0.9011, 0.1637, 0.7486], ["O", 0.107, 0.0836, 0.7885], ["N", 0.5423, 0.0435, 0.6594], ["O", 0.9726, 0.3352, 0.6934], ["O", 0.6505, 0.7282, 0.7405], ["Si", 0.3941, 0.3573, 0.7674], ["N", 0.3069, 0.2522, 0.5509], ["O", 0.1834, 0.4302, 0.8354], ["N", 0.8514, 0.4985, 0.5444], ["O", 0.054, 0.0652, 0.6123], ["Mg", 0.5688, 0.9255, 0.8707], ["Mg", 0.7588, 0.5003, 0.7941], ["O", 0.3216, 0.2349, 0.7764], ["O", 0.5702, 0.176, 0.805], ["Mg", 0.1994, 0.2563, 0.8204], ["Mg", 0.5258, 0.6706, 0.7025], ["Mg", 0.3635, 0.9451, 0.5], ["Mg", 0.9956, 0.6812, 0.736], ["Mg", 0.1588, 0.3639, 0.5671], ["Si", 0.8095, 0.489, 0.5941], ["O", 0.0217, 0.7408, 0.617], ["Mg", 0.1441, 0.6192, 0.6084], ["Si", 0.3311, 0.1427, 0.892], ["O", 0.1347, 0.6451, 0.437], ["Si", 0.5246, 0.9076, 0.6322], ["O", 0.096, 0.5267, 0.5579], ["Mg", 0.002, 0.5758, 0.9326], ["N", 0.3358, 0.7006, 0.6944], ["Mg", 0.7756, 0.6719, 0.8591], ["Mg", 0.0984, 0.9028, 0.5027], ["O", 0.3293, 0.8217, 0.7676], ["Si", 0.9523, 0.2947, 0.9305], ["O", 0.4527, 0.0938, 0.4802], ["O", 0.3089, 0.2424, 0.9284], ["O", 0.5279, 0.2871, 0.9501], ["O", 0.6922, 0.0573, 0.8805], ["Mg", 0.762, 0.6097, 0.7122], ["O", 0.6997, 0.799, 0.9041], ["O", 0.9219, 0.7642, 0.8779], ["Si", 0.3972, 0.798, 0.8127], ["N", 0.0078, 0.4788, 0.479], ["O", 0.782, 0.7881, 0.8079], ["O", 0.8851, 0.5449, 0.7529], ["O", 0.6189, 0.5836, 0.8934], ["O", 0.5658, 0.699, 0.9673], ["O", 0.0066, 0.295, 0.8021], ["Si", 0.3711, 0.7549, 0.6453], ["Si", 0.3835, 0.0456, 0.6644], ["O", 0.3977, 0.377, 0.621], ["O", 0.6781, 0.0823, 0.4532], ["N", 0.5834, 0.5601, 0.4768], ["O", 0.623, 0.2991, 0.522], ["Mg", 0.6545, 0.1913, 0.918], ["Si", 0.9745, 0.152, 0.7923], ["O", 0.3699, 0.6543, 0.8231], ["O", 0.3011, 0.6821, 0.6106], ["N", 0.6145, 0.5042, 0.696], ["N", 0.8679, 0.089, 0.8232], ["Mg", 0.4925, 0.5496, 0.8505], ["O", 0.861, 0.2292, 0.4719], ["N", 0.0542, 0.2146, 0.5342], ["O", 0.0669, 0.834, 0.8249], ["O", 0.9122, 0.4269, 0.6232], ["O", 0.3518, 0.055, 0.7135], ["O", 0.1969, 0.1135, 0.8719], ["O", 0.1704, 0.5405, 0.9547], ["O", 0.3724, 0.8544, 0.9765], ["O", 0.9833, 0.7395, 0.9573], ["Mg", 0.5579, 0.4225, 0.64], ["O", 0.7967, 0.6266, 0.6181], ["Si", 0.6558, 0.1202, 0.6839], ["Mg", 0.1813, 0.0308, 0.731], ["O", 0.4978, 0.3118, 0.7354], ["Si", 0.5889, 0.7095, 0.917], ["Mg", 0.6258, 0.7362, 0.4902], ["O", 0.0143, 0.0079, 0.4625], ["O", 0.611, 0.3216, 0.8712], ["O", 0.7907, 0.8004, 0.4731], ["N", 0.9272, 0.9234, 0.5373], ["O", 0.026, 0.402, 0.9056], ["O", 0.1152, 0.5121, 0.6606], ["Mg", 0.4557, 0.2547, 0.5081], ["Si", 0.1503, 0.1528, 0.6388], ["O", 0.3656, 0.4052, 0.9843], ["O", 0.4082, 0.371, 0.4565], ["N", 0.6571, 0.1154, 0.9784], ["Si", 0.0689, 0.7706, 0.8714], ["Mg", 0.7492, 0.0182, 0.6066], ["N", 0.0993, 0.2907, 0.6225], ["O", 0.8927, 0.7056, 0.6876], ["Si", 0.5196, 0.2738, 0.8368], ["Mg", 0.8977, 0.8964, 0.8314], ["N", 0.0404, 0.1863, 0.9551], ["Si", 0.2445, 0.7658, 0.7315], ["Mg", 0.9365, 0.1551, 0.6903], ["Mg", 0.8575, 0.8513, 0.9256], ["O", 0.787, 0.0914, 0.6632], ["N", 0.308, 0.1485, 0.6334], ["N", 0.8375, 0.2435, 0.8999], ["Mg", 0.2439, 0.5392, 0.7013], ["N", 0.6772, 0.4117, 0.5932], ["Mg", 0.9584, 0.2113, 0.587], ["Si", 0.8325, 0.1051, 0.8752], ["Si", 0.9825, 0.5501, 0.5252], ["O", 0.6443, 0.2709, 0.6793], ["O", 0.7319, 0.7456, 0.5415], ["N", 0.9042, 0.3516, 0.9797], ["N", 0.5348, 0.7543, 0.6436], ["Mg", 0.24, 0.5587, 0.7983], ["O", 0.1101, 0.1204, 0.6862], ["O", 0.8402, 0.5031, 0.847], ["O", 0.4741, 0.777, 0.8978], ["Mg", 0.689, 0.4648, 0.5172], ["Si", 0.3831, 0.248, 0.5989], ["Mg", 0.2106, 0.4904, 0.8943], ["Mg", 0.0858, 0.0407, 0.9198], ["Mg", 0.0181, 0.302, 0.4814], ["Mg", 0.002, 0.4288, 0.8457], ["O", 0.5272, 0.2079, 0.5873], ["Mg", 0.1774, 0.9695, 0.8326], ["O", 0.1119, 0.6336, 0.8785], ["O", 0.3886, 0.4546, 0.9021], ["O", 0.3167, 0.4666, 0.7506], ["N", 0.543, 0.8426, 0.8114], ["O", 0.1401, 0.8606, 0.7209], ["O", 0.6347, 0.6121, 0.8112], ["O", 0.9208, 0.0021, 0.8967], ["O", 0.1645, 0.6452, 0.7489], ["Si", 0.8565, 0.7973, 0.5206], ["Si", 0.1977, 0.1687, 0.5237], ["O", 0.4698, 0.3964, 0.8107], ["Si", 0.0296, 0.3944, 0.6523], ["O", 0.6065, 0.9239, 0.5911], ["Si", 0.6557, 0.272, 0.5709], ["Si", 0.648, 0.7504, 0.7905], ["Si", 0.3977, 0.3569, 0.9385], ["O", 0.7733, 0.1781, 0.5767], ["Si", 0.891, 0.7313, 0.6387], ["Mg", 0.9138, 0.0874, 0.5073], ["O", 0.2036, 0.2284, 0.4737], ["Mg", 0.9154, 0.3653, 0.7477], ["O", 0.5271, 0.8835, 0.4775], ["O", 0.2211, 0.0241, 0.5235], ["O", 0.3254, 0.8882, 0.8432], ["O", 0.8517, 0.8984, 0.9863], ["Si", 0.6276, 0.3694, 0.7183], ["Mg", 0.6769, 0.7578, 0.598], ["Mg", 0.7403, 0.4357, 0.8922], ["O", 0.6406, 0.0929, 0.7325], ["O", 0.9703, 0.6989, 0.5172], ["O", 0.4139, 0.0304, 0.9041], ["O", 0.7279, 0.3506, 0.7562], ["Mg", 0.9972, 0.9076, 0.5955], ["O", 0.8113, 0.533, 0.9411], ["O", 0.1437, 0.8717, 0.8993], ["Mg", 0.4718, 0.1247, 0.7542], ["Mg", 0.731, 0.154, 0.7792], ["Mg", 0.3286, 0.8685, 0.9062], ["O", 0.8278, 0.8567, 0.6232], ["O", 0.3935, 0.2215, 0.8554], ["O", 0.2485, 0.8323, 0.4753]]}, "structure_after_r2scan": {"lattice_angstrom": [[11.106, 0.0, 0.0], [0.0, 11.106, 0.0], [0.0, 0.0, 32.333]], "sites_fractional": [["Si", 0.9722, 0.9682, 0.4165], ["Ge", 0.2801, 0.2739, 0.4307], ["Si", 0.0328, 0.5319, 0.4349], ["Ge", 0.2356, 0.7533, 0.429], ["Si", 0.5212, 0.0307, 0.4536], ["Ge", 0.744, 0.2139, 0.4299], ["Si", 0.4945, 0.4839, 0.4416], ["Ge", 0.8128, 0.8155, 0.4186], ["Si", 0.1288, 0.3855, 0.388], ["Ge", 0.3965, 0.1116, 0.3914], ["Si", 0.1249, 0.8727, 0.3804], ["Ge", 0.3876, 0.6228, 0.3938], ["Si", 0.6198, 0.3707, 0.3935], ["Ge", 0.8792, 0.1253, 0.3798], ["Si", 0.6339, 0.8727, 0.3819], ["Ge", 0.8833, 0.6242, 0.3877], ["Si", 0.01, 0.2565, 0.3436], ["Ge", 0.2538, 0.0059, 0.3442], ["Si", 0.0019, 0.7451, 0.3415], ["Ge", 0.2541, 0.509, 0.3452], ["Si", 0.5066, 0.248, 0.3461], ["Ge", 0.7453, 0.0024, 0.3399], ["Si", 0.5013, 0.7467, 0.3453], ["Ge", 0.7452, 0.4971, 0.3472], ["Si", 0.1223, 0.125, 0.3006], ["Ge", 0.3778, 0.375, 0.3006], ["Si", 0.1223, 0.625, 0.3006], ["Ge", 0.3778, 0.875, 0.3006], ["Si", 0.6223, 0.125, 0.3006], ["Ge", 0.8778, 0.375, 0.3006], ["Si", 0.6223, 0.625, 0.3006], ["Ge", 0.8778, 0.875, 0.3006], ["Si", 0.0027, 0.0, 0.2576], ["Ge", 0.2472, 0.25, 0.2576], ["Si", 0.0027, 0.5, 0.2576], ["Ge", 0.2472, 0.75, 0.2576], ["Si", 0.5027, 0.0, 0.2576], ["Ge", 0.7472, 0.25, 0.2576], ["Si", 0.5027, 0.5, 0.2576], ["Ge", 0.7472, 0.75, 0.2576], ["Si", 0.1223, 0.375, 0.2147], ["Ge", 0.3778, 0.125, 0.2147], ["Si", 0.1223, 0.875, 0.2147], ["Ge", 0.3778, 0.625, 0.2147], ["Si", 0.6223, 0.375, 0.2147], ["Ge", 0.8778, 0.125, 0.2147], ["Si", 0.6223, 0.875, 0.2147], ["Ge", 0.8778, 0.625, 0.2147], ["Si", 0.0027, 0.25, 0.1717], ["Ge", 0.2472, 0.0, 0.1717], ["Si", 0.0027, 0.75, 0.1717], ["Ge", 0.2472, 0.5, 0.1717], ["Si", 0.5027, 0.25, 0.1717], ["Ge", 0.7472, 0.0, 0.1717], ["Si", 0.5027, 0.75, 0.1717], ["Ge", 0.7472, 0.5, 0.1717], ["Si", 0.1223, 0.125, 0.1288], ["Ge", 0.3778, 0.375, 0.1288], ["Si", 0.1223, 0.625, 0.1288], ["Ge", 0.3778, 0.875, 0.1288], ["Si", 0.6223, 0.125, 0.1288], ["Ge", 0.8778, 0.375, 0.1288], ["Si", 0.6223, 0.625, 0.1288], ["Ge", 0.8778, 0.875, 0.1288], ["Si", 0.0055, 0.999, 0.0876], ["Ge", 0.2514, 0.2466, 0.0841], ["Si", 0.9998, 0.5024, 0.0857], ["Ge", 0.2379, 0.7536, 0.0848], ["Si", 0.4957, 0.0067, 0.0865], ["Ge", 0.7437, 0.2574, 0.0865], ["Si", 0.5, 0.5022, 0.0829], ["Ge", 0.741, 0.7487, 0.0861], ["Si", 0.1124, 0.3657, 0.0451], ["Ge", 0.3782, 0.1208, 0.0373], ["Si", 0.1136, 0.8812, 0.0403], ["Ge", 0.3627, 0.6253, 0.042], ["Si", 0.6263, 0.3781, 0.0389], ["Ge", 0.8788, 0.126, 0.0498], ["Si", 0.6047, 0.8714, 0.0465], ["Ge", 0.8724, 0.627, 0.0423], ["Si", 0.9874, 0.2427, 0.0013], ["Ge", 0.2558, 0.9835, 0.9909], ["Si", 0.9461, 0.7943, 0.0014], ["Ge", 0.2262, 0.4944, 0.0003], ["Si", 0.5447, 0.2175, 0.9982], ["Ge", 0.7327, 0.0109, 0.012], ["Si", 0.4681, 0.7684, 0.0009], ["Ge", 0.7888, 0.4722, 0.9932], ["N", 0.3383, 0.9117, 0.6396], ["O", 0.8739, 0.1621, 0.7493], ["O", 0.0812, 0.0818, 0.7883], ["N", 0.5147, 0.0448, 0.6588], ["O", 0.947, 0.3331, 0.6941], ["O", 0.6229, 0.7287, 0.7405], ["Si", 0.3704, 0.3537, 0.7686], ["N", 0.2823, 0.2562, 0.5523], ["O", 0.1593, 0.4278, 0.8358], ["N", 0.831, 0.4929, 0.5457], ["O", 0.0318, 0.0606, 0.6109], ["Mg", 0.5446, 0.9231, 0.8707], ["Mg", 0.7337, 0.4984, 0.794], ["O", 0.2977, 0.2316, 0.7778], ["O", 0.5458, 0.1713, 0.8061], ["Mg", 0.173, 0.2545, 0.8202], ["Mg", 0.4988, 0.6708, 0.702], ["Mg", 0.3489, 0.9475, 0.5016], ["Mg", 0.9711, 0.6786, 0.734], ["Mg", 0.1308, 0.3611, 0.5682], ["Si", 0.7854, 0.491, 0.5952], ["O", 0.9913, 0.7369, 0.6166], ["Mg", 0.1165, 0.6167, 0.6097], ["Si", 0.312, 0.1342, 0.892], ["O", 0.1287, 0.6384, 0.4402], ["Si", 0.4945, 0.9081, 0.6318], ["O", 0.0735, 0.5242, 0.5584], ["Mg", 0.9819, 0.572, 0.9323], ["N", 0.3087, 0.6992, 0.6941], ["Mg", 0.7508, 0.6691, 0.8583], ["Mg", 0.0868, 0.9016, 0.5045], ["O", 0.3003, 0.8208, 0.7674], ["Si", 0.933, 0.2901, 0.9307], ["O", 0.4369, 0.1018, 0.4864], ["O", 0.2967, 0.2274, 0.9309], ["O", 0.5135, 0.2848, 0.952], ["O", 0.6706, 0.053, 0.8817], ["Mg", 0.7342, 0.6091, 0.7127], ["O", 0.6722, 0.7981, 0.9043], ["O", 0.896, 0.7605, 0.8784], ["Si", 0.3702, 0.7948, 0.8119], ["N", 0.9891, 0.4752, 0.4793], ["O", 0.7553, 0.7877, 0.8081], ["O", 0.8593, 0.544, 0.7527], ["O", 0.5982, 0.5787, 0.8938], ["O", 0.5516, 0.695, 0.9679], ["O", 0.9818, 0.2923, 0.8028], ["Si", 0.3425, 0.7555, 0.6451], ["Si", 0.3557, 0.0469, 0.6647], ["O", 0.3735, 0.378, 0.623], ["O", 0.6545, 0.0845, 0.4469], ["N", 0.5672, 0.5634, 0.4767], ["O", 0.6062, 0.3028, 0.5228], ["Mg", 0.6345, 0.1881, 0.9183], ["Si", 0.9486, 0.15, 0.7926], ["O", 0.345, 0.6507, 0.822], ["O", 0.2716, 0.6851, 0.61], ["N", 0.5872, 0.5032, 0.6973], ["N", 0.8444, 0.0861, 0.824], ["Mg", 0.4716, 0.5519, 0.8494], ["O", 0.8434, 0.2214, 0.472], ["N", 0.0341, 0.2097, 0.5335], ["O", 0.0418, 0.8321, 0.8261], ["O", 0.8883, 0.4451, 0.6271], ["O", 0.324, 0.0543, 0.7138], ["O", 0.1766, 0.106, 0.8729], ["O", 0.1508, 0.5365, 0.9556], ["O", 0.3652, 0.8545, 0.9801], ["O", 0.9622, 0.7346, 0.957], ["Mg", 0.5336, 0.4247, 0.6413], ["O", 0.7641, 0.631, 0.6164], ["Si", 0.6278, 0.1184, 0.6849], ["Mg", 0.1529, 0.0261, 0.73], ["O", 0.4725, 0.3088, 0.7363], ["Si", 0.5651, 0.7041, 0.9171], ["Mg", 0.6067, 0.7416, 0.4873], ["O", 0.0085, 0.0058, 0.4628], ["O", 0.5886, 0.3164, 0.8723], ["O", 0.7742, 0.8015, 0.472], ["N", 0.9124, 0.919, 0.5361], ["O", 0.0048, 0.3986, 0.906], ["O", 0.0952, 0.5071, 0.6614], ["Mg", 0.4369, 0.2616, 0.5135], ["Si", 0.1219, 0.1505, 0.6385], ["O", 0.3464, 0.3961, 0.9854], ["O", 0.3964, 0.3713, 0.4574], ["N", 0.6463, 0.1153, 0.9807], ["Si", 0.0433, 0.7675, 0.8723], ["Mg", 0.7161, 0.0197, 0.6088], ["N", 0.0646, 0.2874, 0.6224], ["O", 0.8627, 0.7046, 0.6867], ["Si", 0.4967, 0.2703, 0.8377], ["Mg", 0.8727, 0.8937, 0.8307], ["N", 0.024, 0.1823, 0.955], ["Si", 0.217, 0.762, 0.7313], ["Mg", 0.908, 0.1549, 0.6907], ["Mg", 0.8322, 0.8485, 0.9257], ["O", 0.7591, 0.0879, 0.6647], ["N", 0.2802, 0.1506, 0.6337], ["N", 0.8163, 0.2396, 0.9012], ["Mg", 0.2237, 0.5341, 0.7016], ["N", 0.6547, 0.4118, 0.5951], ["Mg", 0.9334, 0.2017, 0.5857], ["Si", 0.8102, 0.1012, 0.876], ["Si", 0.9603, 0.5457, 0.5259], ["O", 0.6191, 0.2689, 0.6804], ["O", 0.7086, 0.7501, 0.5398], ["N", 0.8891, 0.3467, 0.9812], ["N", 0.5056, 0.7547, 0.6427], ["Mg", 0.2144, 0.5556, 0.7982], ["O", 0.081, 0.1166, 0.6856], ["O", 0.8161, 0.4999, 0.847], ["O", 0.445, 0.7628, 0.8988], ["Mg", 0.6701, 0.4676, 0.5175], ["Si", 0.3574, 0.2504, 0.6002], ["Mg", 0.1899, 0.4869, 0.8943], ["Mg", 0.0635, 0.0354, 0.9193], ["Mg", 0.9996, 0.2985, 0.4811], ["Mg", 0.9781, 0.4273, 0.8458], ["O", 0.5012, 0.2126, 0.5861], ["Mg", 0.1525, 0.9669, 0.8311], ["O", 0.0863, 0.63, 0.8793], ["O", 0.3649, 0.4455, 0.9038], ["O", 0.2921, 0.4626, 0.7518], ["N", 0.5154, 0.8399, 0.8118], ["O", 0.1101, 0.855, 0.7208], ["O", 0.6109, 0.6115, 0.8114], ["O", 0.8981, 0.9992, 0.8979], ["O", 0.1391, 0.6409, 0.7488], ["Si", 0.8376, 0.7952, 0.5201], ["Si", 0.1796, 0.1689, 0.5245], ["O", 0.447, 0.3931, 0.8118], ["Si", 0.0031, 0.3944, 0.6532], ["O", 0.5756, 0.9252, 0.5903], ["Si", 0.6339, 0.2745, 0.572], ["Si", 0.6215, 0.7503, 0.7904], ["Si", 0.3792, 0.3473, 0.9397], ["O", 0.7477, 0.1775, 0.5786], ["Si", 0.86, 0.7313, 0.6379], ["Mg", 0.9032, 0.0819, 0.5065], ["O", 0.1899, 0.2276, 0.474], ["Mg", 0.8886, 0.3641, 0.7479], ["O", 0.5079, 0.8923, 0.4704], ["O", 0.2064, 0.0249, 0.5243], ["O", 0.2965, 0.8814, 0.843], ["O", 0.8409, 0.8985, 0.9874], ["Si", 0.6012, 0.3678, 0.719], ["Mg", 0.6464, 0.7595, 0.5963], ["Mg", 0.7182, 0.432, 0.8925], ["O", 0.6116, 0.089, 0.7332], ["O", 0.9456, 0.6924, 0.5162], ["O", 0.3958, 0.0203, 0.9024], ["O", 0.7017, 0.3488, 0.7569], ["Mg", 0.9705, 0.9048, 0.5957], ["O", 0.7936, 0.527, 0.9417], ["O", 0.1185, 0.8653, 0.9014], ["Mg", 0.4441, 0.1197, 0.7553], ["Mg", 0.7047, 0.1509, 0.7793], ["Mg", 0.3032, 0.8605, 0.9041], ["O", 0.7997, 0.8585, 0.6225], ["O", 0.3706, 0.2185, 0.8565], ["O", 0.2377, 0.8301, 0.4769]]}, "definitions": "The barrier for holes is the channel's valence edge less the insulator's, and that for electrons is the insulator's conduction edge less the channel's. By our own rule, the glass's valence edge passes over one filled level for every 20 anions, which in oxides usually puts it 0.2 to 0.7 eV under the highest, and with nitrogen can put it further. Its conduction edge passes over up to as many empty levels that are spread over fewer than ten atoms.", "notes_on_the_results": {"why_null": "Most of this design's stacks have no gap, so charge can cross their interfaces and pin the line-up. The mean barriers are left null, as are those of each stack with no gap."}, "run_times": ["r²SCAN and HSE06 on the channel's crystal in our DFT code (8 atoms): 40 s on 16 vCPUs (AMD EPYC).", "melt, quench and vibrations of the glass with PET-MAD, 6 runs (125 atoms): 2,626 to 3,524 s each on 4 vCPUs (AMD EPYC).", "r²SCAN relaxation of the glass in our DFT code, 6 runs (125 atoms): 134 to 455 s each on 16 vCPUs (AMD EPYC, Intel Xeon).", "levels of the glass in our DFT code, once with HSE06 and twice with dielectric-dependent PBE0, 6 runs (125 atoms): 234 to 472 s each on 16 vCPUs (AMD EPYC, Intel Xeon).", "melt and quench of the insulator on the channel with PET-MAD, 10 runs (250 atoms): 728 to 2,242 s each on 16 vCPUs (AMD EPYC, Intel Xeon).", "r²SCAN relaxation of the stack in our DFT code, 10 runs (250 atoms): 148 to 385 s each on 16 vCPUs (AMD EPYC, Intel Xeon)."]}